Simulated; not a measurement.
{"formula": "MgPo", "space_group": "F-43m", "property": "effective masses", "method": {"name": "r²SCAN+rVV10 without spin–orbit coupling or phonons, as the bare bands' conductivity masses, averaged over each edge's carriers at 300 K", "program": "The DFT code and BoltzTraP2 26.3.1"}, "notes": ["The distance to the next band is the least at one k-point, among the states within 0.1 eV of the edge.", "Spin–orbit coupling on its heavy atoms can change the masses markedly.", "Spin–orbit coupling splits a degenerate valence top, and in our tests on nine cubic crystals made the holes' density-of-states mass 1.8 times lighter.", "The remaining notes are on the crystal's structure and ground state.", "Nearly all the compounds of Po from which the hull is built are copies of like elements' compounds, so a missing competing phase is likelier than usual.", "Without spin–orbit coupling, the gap in r²SCAN+rVV10 of a compound of Pb, Bi or Po can be far wider than the real one, as it is in PbTe and Bi₂Te₃.", "With spin–orbit coupling a gap in r²SCAN+rVV10 is usually too narrow, so it needn't be nearer the real one than the gap without."], "caution": "Some of these results are doubtful; see the notes after them.", "structure": {"cell": {"a": 6.626}, "sites": [["Mg", "4a", 0, 0, 0], ["Po", "4c", 0.25, 0.25, 0.25]], "relaxed_in": "r²SCAN+rVV10", "starting_structure": "a guess, made by putting other elements into another crystal's structure, with its cell estimated from like compounds, by learned potentials and a fit to DFT's volumes"}, "values": {"electron_mass_mₑ": 0.12, "electron_density_of_states_mass_mₑ": 0.11, "effective_density_of_conduction_states_at_300_K_per_cm3": 9.8e+17, "conduction_bottom_at": "Γ", "distance_to_the_next_conduction_band_eV": 3.78, "hole_mass_mₑ": 0.83, "hole_density_of_states_mass_mₑ": 3.0, "effective_density_of_valence_states_at_300_K_per_cm3": 1.3e+20, "valence_top_at": "Γ", "distance_to_the_next_valence_band_eV": 0.0}, "ground_state": {"method": "r²SCAN+rVV10", "program": "dft", "energy_above_hull_meV_per_atom": 0, "magnetic_order": "none"}, "notes_on_the_results": {"notes": ["Three bands meet at the valence top, to within 5 meV."], "on_the_method": {"known_error": "Spin–orbit coupling takes much of this crystal's gap, so these masses can be far off, which our tests don't cover."}}, "run_times": {"this_property": ["r²SCAN+rVV10 single point with band energies, 6 runs (2 atoms, 5×5×5 k-mesh): from 7 s (bands at 35 k-points) to 23 s (bands at 320 k-points) on 4 vCPUs (Intel Xeon), summing to 68 s.", "BoltzTraP2, band interpolation and Boltzmann transport (2 atoms, 4 bands, 446 irreducible k-points): 23 s on 4 vCPUs (Intel Xeon).", "Together these used 6.1 vCPU-minutes."]}}